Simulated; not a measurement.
{"material": "amorphous Dy₀.₆Ga₀.₄O₁.₅ on Si", "family": "amorphous insulators on silicon, germanium and other cubic channels", "design": {"channel": "Si", "host": "Dy", "guest": "Ga", "share": 0.4, "nitrogen": 0}, "what": "one cell of amorphous Dy₀.₆Ga₀.₄O₁.₅", "formula": "Dy25Ga17O63", "method": "Quenched from the melt with the learned potential PET-MAD, which also gave the vibrations, and relaxed with its cell in r²SCAN (our DFT code). The gap with vibrations is from one snapshot, so its difference from the gap at rest is noisy. A gap is at Γ. It passes over one filled level for every 20 anions, and up to as many empty ones that are spread over fewer than ten atoms. The optical permittivity is from r²SCAN in VASP.", "check_against_measurements": {"summary": "This method failed its check, against internal photoemission from one group on 12 channels and photoemission from seven groups on silicon. Between channels, a change in the insulator's conduction edge over the channel's valence edge was 0.68 eV off (root mean square), where 0.5 was allowed and predicting no change gives 0.70. A change of insulator was 0.69 eV off for electrons, against 0.64, and 0.87 for holes, against 0.92. Without silica, both were about twice as far off as predicting no change. Against internal photoemission, the conduction edges of insulators other than silica lay 0.5 eV too low on silicon, on average, and 0.5 eV too high on germanium. Barriers for holes were 0.7 eV too high on average, and Al₂O₃'s and HfO₂'s on silicon 0.9 to 2.3 eV too high. Nine of the alloy channels weren't compared, SiGe among them. The channel's gap, which the barrier for electrons subtracts, is unchecked, as are the density, the permittivity and the bonds.", "properties": {}}, "known_limit": "Where our DFT code holds a lanthanide's 4f shell in the core, it uses pslibrary's PAW files with an added f projector. That projector was set by agreement with VASP, so a repeat in VASP isn't wholly independent.", "caveats": ["The learned potential treated Dy as Y. DFT has Dy with its 4f shell in the core, so the edges leave out any 4f levels.", "By our own rule, a cell is partly crystallised if its cations' strongest Bragg peak is over half a perfect crystal's. Glassy ones have 0.15 to 0.4 of it, and some lie between.", "The hybrid's gaps of these glasses can miss those of real films by about 2 eV either way. Silica's is 9.9 eV against a measured 8.9 (Afanas'ev and Stesmans, 2000)."], "quench_ps": 14.4, "partly_crystallised": false, "density_g_cm3": 7.002, "optical_permittivity_zz": 3.597, "gap_ev": {"r2scan": 3.536, "hse06": 4.571, "dielectric_dependent_pbe0": 5.565, "dielectric_dependent_pbe0_with_vibrations": 5.21}, "cations": {"Dy": {"anions_around": 6.4, "median_bond_angstrom": 2.304}, "Ga": {"anions_around": 4.118, "median_bond_angstrom": 1.855}}, "largest_force_left_ev_angstrom": 0.045, "structure_from_learned_potential": {"lattice_angstrom": [[11.434, 0.0, 0.0], [0.0, 11.434, 0.0], [0.0, 0.0, 11.434]], "sites_fractional": [["O", 0.8935, 0.8678, 0.1091], ["Dy", 0.9513, 0.8519, 0.4928], ["Dy", 0.2588, 0.9488, 0.9263], ["Ga", 0.0886, 0.0913, 0.3253], ["Dy", 0.5063, 0.5166, 0.714], ["Dy", 0.5977, 0.4781, 0.2546], ["O", 0.4581, 0.081, 0.1657], ["O", 0.6194, 0.867, 0.5862], ["O", 0.3606, 0.9243, 0.5956], ["O", 0.5809, 0.5031, 0.4459], ["O", 0.0603, 0.0708, 0.1634], ["O", 0.0728, 0.2331, 0.8688], ["Ga", 0.4213, 0.934, 0.2169], ["Ga", 0.7798, 0.0731, 0.8981], ["O", 0.3684, 0.5617, 0.5774], ["Ga", 0.2657, 0.6784, 0.8738], ["Dy", 0.0079, 0.3577, 0.5403], ["Ga", 0.8243, 0.7388, 0.2419], ["Dy", 0.6846, 0.2672, 0.0701], ["Dy", 0.9042, 0.4574, 0.1887], ["O", 0.851, 0.4095, 0.3843], ["O", 0.1292, 0.5975, 0.89], ["O", 0.9253, 0.0115, 0.8854], ["O", 0.2465, 0.2691, 0.1992], ["O", 0.72, 0.0623, 0.0576], ["Dy", 0.768, 0.3729, 0.7681], ["Dy", 0.2775, 0.2013, 0.5052], ["O", 0.6781, 0.9795, 0.8154], ["O", 0.2659, 0.1493, 0.9876], ["Ga", 0.0906, 0.6247, 0.3112], ["O", 0.8749, 0.4647, 0.6337], ["O", 0.2123, 0.6556, 0.4107], ["Ga", 0.2199, 0.9073, 0.6705], ["O", 0.6551, 0.6252, 0.6675], ["O", 0.3647, 0.3868, 0.8066], ["Dy", 0.3446, 0.6666, 0.1876], ["O", 0.5139, 0.5915, 0.0969], ["Dy", 0.7318, 0.7934, 0.722], ["Ga", 0.2416, 0.4042, 0.2872], ["O", 0.5073, 0.8309, 0.129], ["O", 0.8778, 0.9882, 0.6075], ["O", 0.4169, 0.6205, 0.8576], ["O", 0.039, 0.4168, 0.064], ["Ga", 0.3649, 0.1999, 0.1065], ["Dy", 0.2573, 0.2348, 0.7976], ["O", 0.6114, 0.3655, 0.6524], ["O", 0.4832, 0.955, 0.3652], ["O", 0.0988, 0.8702, 0.9922], ["O", 0.2324, 0.8046, 0.7878], ["Dy", 0.0846, 0.2301, 0.0548], ["Ga", 0.1342, 0.5412, 0.0411], ["O", 0.3821, 0.4946, 0.2962], ["O", 0.2275, 0.0563, 0.3956], ["O", 0.2848, 0.5044, 0.0795], ["Ga", 0.4866, 0.7099, 0.984], ["Dy", 0.9716, 0.6007, 0.7479], ["O", 0.8612, 0.6336, 0.1264], ["Dy", 0.4366, 0.4464, 0.97], ["Dy", 0.6086, 0.8118, 0.407], ["O", 0.8637, 0.5047, 0.8671], ["O", 0.8716, 0.2434, 0.1752], ["O", 0.994, 0.9594, 0.3376], ["Dy", 0.7416, 0.5946, 0.9731], ["O", 0.9704, 0.7273, 0.3301], ["O", 0.4392, 0.7194, 0.3714], ["O", 0.4409, 0.9738, 0.8706], ["O", 0.328, 0.7607, 0.0055], ["O", 0.8681, 0.713, 0.5992], ["O", 0.7178, 0.6487, 0.3345], ["O", 0.0125, 0.2183, 0.3909], ["Dy", 0.0059, 0.1173, 0.7354], ["Ga", 0.9446, 0.8611, 0.9503], ["Dy", 0.0814, 0.8596, 0.1783], ["Ga", 0.2199, 0.5343, 0.5267], ["O", 0.2755, 0.8638, 0.2332], ["O", 0.1388, 0.6668, 0.1593], ["O", 0.4884, 0.2868, 0.0534], ["O", 0.7751, 0.1258, 0.3867], ["O", 0.7265, 0.4476, 0.1112], ["O", 0.4555, 0.2491, 0.4474], ["O", 0.8772, 0.7513, 0.8569], ["O", 0.13, 0.8596, 0.5486], ["O", 0.1841, 0.0337, 0.7635], ["Dy", 0.5819, 0.9432, 0.9881], ["Dy", 0.5124, 0.9963, 0.6873], ["Dy", 0.5693, 0.1392, 0.3518], ["Ga", 0.4383, 0.5697, 0.434], ["O", 0.2247, 0.3833, 0.4521], ["O", 0.7612, 0.8794, 0.3073], ["O", 0.6251, 0.1197, 0.5681], ["O", 0.6298, 0.2868, 0.2563], ["O", 0.7693, 0.2295, 0.8925], ["O", 0.0851, 0.4677, 0.293], ["Dy", 0.7566, 0.5563, 0.5157], ["Dy", 0.2927, 0.8593, 0.4319], ["O", 0.6158, 0.4671, 0.88], ["O", 0.4011, 0.1718, 0.6645], ["Dy", 0.8513, 0.0255, 0.2084], ["Ga", 0.859, 0.2562, 0.338], ["Ga", 0.5265, 0.2507, 0.5932], ["Ga", 0.7883, 0.1103, 0.5559], ["O", 0.1363, 0.2349, 0.6328], ["O", 0.8716, 0.228, 0.6326], ["O", 0.0946, 0.5206, 0.6156], ["O", 0.6265, 0.7599, 0.9225]]}, "structure_after_r2scan": {"lattice_angstrom": [[11.342, 0.076, -0.15], [0.076, 11.556, -0.244], [-0.15, -0.244, 11.326]], "sites_fractional": [["O", 0.8928, 0.8713, 0.0988], ["Dy", 0.9445, 0.8527, 0.4913], ["Dy", 0.2624, 0.95, 0.9291], ["Ga", 0.08, 0.0918, 0.329], ["Dy", 0.5083, 0.5119, 0.7122], ["Dy", 0.597, 0.4807, 0.2557], ["O", 0.4574, 0.0849, 0.1717], ["O", 0.618, 0.8561, 0.5842], ["O", 0.3619, 0.9122, 0.5991], ["O", 0.5773, 0.5135, 0.4496], ["O", 0.0536, 0.0692, 0.1642], ["O", 0.0745, 0.2322, 0.8711], ["Ga", 0.4194, 0.938, 0.2169], ["Ga", 0.78, 0.0729, 0.8949], ["O", 0.3685, 0.568, 0.5809], ["Ga", 0.2647, 0.6771, 0.8738], ["Dy", 0.0047, 0.356, 0.5376], ["Ga", 0.8212, 0.7309, 0.2447], ["Dy", 0.6902, 0.2705, 0.0655], ["Dy", 0.9079, 0.4566, 0.1922], ["O", 0.8505, 0.4153, 0.3851], ["O", 0.1268, 0.5991, 0.8883], ["O", 0.9294, 0.0175, 0.8827], ["O", 0.2446, 0.2723, 0.201], ["O", 0.7203, 0.0675, 0.0555], ["Dy", 0.771, 0.3718, 0.7655], ["Dy", 0.2766, 0.2036, 0.5042], ["O", 0.6799, 0.9708, 0.8155], ["O", 0.2699, 0.1508, 0.9896], ["Ga", 0.0929, 0.6279, 0.313], ["O", 0.8742, 0.464, 0.6345], ["O", 0.2135, 0.6591, 0.4188], ["Ga", 0.2206, 0.9012, 0.6723], ["O", 0.6642, 0.6118, 0.6842], ["O", 0.3701, 0.3772, 0.8029], ["Dy", 0.3433, 0.6673, 0.184], ["O", 0.5154, 0.595, 0.0998], ["Dy", 0.7289, 0.7848, 0.7255], ["Ga", 0.2414, 0.4054, 0.2944], ["O", 0.5131, 0.8375, 0.1302], ["O", 0.8808, 0.9956, 0.6048], ["O", 0.4171, 0.6153, 0.8584], ["O", 0.0421, 0.4155, 0.065], ["Ga", 0.3678, 0.2062, 0.1121], ["Dy", 0.2586, 0.2283, 0.7996], ["O", 0.6113, 0.3598, 0.6497], ["O", 0.4844, 0.9597, 0.3676], ["O", 0.1038, 0.8726, 0.991], ["O", 0.2302, 0.801, 0.7883], ["Dy", 0.0818, 0.2276, 0.059], ["Ga", 0.1311, 0.539, 0.0365], ["O", 0.3775, 0.4984, 0.2955], ["O", 0.2233, 0.0562, 0.3973], ["O", 0.2869, 0.5105, 0.0671], ["Ga", 0.4885, 0.7101, 0.9874], ["Dy", 0.9692, 0.6003, 0.7506], ["O", 0.8656, 0.631, 0.1254], ["Dy", 0.44, 0.4449, 0.9681], ["Dy", 0.6071, 0.8132, 0.3999], ["O", 0.866, 0.5056, 0.8706], ["O", 0.8739, 0.2522, 0.1657], ["O", 0.9953, 0.955, 0.3365], ["Dy", 0.7385, 0.5894, 0.9758], ["O", 0.9674, 0.7239, 0.3331], ["O", 0.4355, 0.7232, 0.368], ["O", 0.444, 0.9716, 0.8694], ["O", 0.3301, 0.7633, 0.0061], ["O", 0.861, 0.7138, 0.5927], ["O", 0.7118, 0.6442, 0.3281], ["O", 0.9979, 0.2199, 0.3861], ["Dy", 0.0074, 0.1172, 0.7313], ["Ga", 0.9488, 0.8693, 0.9435], ["Dy", 0.0797, 0.8575, 0.1753], ["Ga", 0.2176, 0.5381, 0.532], ["O", 0.2758, 0.8657, 0.2295], ["O", 0.1383, 0.6659, 0.1609], ["O", 0.4914, 0.2992, 0.0767], ["O", 0.7735, 0.1227, 0.3822], ["O", 0.7252, 0.4502, 0.1137], ["O", 0.4554, 0.2478, 0.4456], ["O", 0.8852, 0.7565, 0.8478], ["O", 0.1255, 0.8639, 0.5459], ["O", 0.1867, 0.0308, 0.7664], ["Dy", 0.5877, 0.9397, 0.9877], ["Dy", 0.5148, 0.9919, 0.6847], ["Dy", 0.5698, 0.1387, 0.3485], ["Ga", 0.4325, 0.5799, 0.4358], ["O", 0.2263, 0.3842, 0.4578], ["O", 0.7649, 0.8746, 0.3061], ["O", 0.6261, 0.1133, 0.5651], ["O", 0.6572, 0.2874, 0.2686], ["O", 0.7629, 0.2268, 0.885], ["O", 0.087, 0.4719, 0.2973], ["Dy", 0.7588, 0.5587, 0.5164], ["Dy", 0.2862, 0.8619, 0.4306], ["O", 0.6175, 0.4579, 0.8831], ["O", 0.4019, 0.1635, 0.6611], ["Dy", 0.852, 0.0227, 0.2078], ["Ga", 0.8293, 0.2644, 0.3271], ["Ga", 0.5258, 0.2423, 0.5957], ["Ga", 0.7905, 0.1142, 0.5507], ["O", 0.1368, 0.2324, 0.6336], ["O", 0.8723, 0.2324, 0.6321], ["O", 0.0915, 0.5225, 0.6159], ["O", 0.6282, 0.7559, 0.9253]]}, "run_times": ["r²SCAN and HSE06 on the channel's crystal in our DFT code (8 atoms): 26 s on 16 vCPUs (Intel Xeon).", "melt, quench and vibrations of the glass with PET-MAD, 6 runs (105 atoms): 1,174 to 2,427 s each on 4 vCPUs (AMD EPYC, Intel Xeon).", "r²SCAN relaxation of the glass in our DFT code, 6 runs (105 atoms): 135 to 325 s each on 16 vCPUs (AMD EPYC, Intel Xeon).", "levels of the glass in our DFT code, once with HSE06 and twice with dielectric-dependent PBE0, 6 runs (105 atoms): 336 to 485 s each on 16 vCPUs (AMD EPYC, Intel Xeon).", "melt and quench of the insulator on the channel with PET-MAD, 10 runs (224 atoms): 1,111 to 2,996 s each on 16 vCPUs (AMD EPYC).", "r²SCAN relaxation of the stack in our DFT code, 10 runs (224 atoms): 106 to 343 s each on 16 vCPUs (AMD EPYC, Intel Xeon)."]}